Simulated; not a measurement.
{"step": "SiHCl3* → SiHCl2* + Cl*", "covered_by": "Me-amd*, 4 in the cell, or 2.7 a nm²", "abbreviations": {"Me-amd": "N,N'-dimethylacetamidinate, C4H9N2"}, "face": "CoSi₂(111)", "about": "Part of a network of reactions for the thermal atomic layer deposition of CoSi2 on itself. The slab was cut from the crystal at rev-vdW-DF2's lattice (a = 5.349 Å), and is 10.7 Å thick, with its lowest 50% of atoms held and Si outermost. In rev-vdW-DF2 it had the lowest surface energy of 18 endings of 9 low-index faces that aren't polar, each in its smallest cell, at chemical potentials midway between those of the film's equilibria with its two neighbouring solids. In rev-vdW-DF2's tests of this slab with Cl, CO and an adatom, a finer k-mesh than the energies' moved an energy of adsorption by up to 0.02 eV (1.6%), a wider cell (where the site was the same) by 0.01 eV (1.2%), and more held layers by 0.09 eV (7.5%), where the percentages are of those energies' mean size.", "method": "Plane-wave PAW DFT in our DFT code. rev-vdW-DF2 made the structures and vibrations, from starts that learned potentials proposed, and r²SCAN+rVV10, optB88-vdW and RPBE are single points on those structures. optB88-vdW is close kin to rev-vdW-DF2, so their agreement shows little. RPBE has no dispersion, so it binds large fragments too weakly, to the slab and to each other. A star marks what is adsorbed. Energies are electronic, with no zero-point energy unless they say so. PET-MAD ran with D3 dispersion. The slab is Co48Si96, with its lowest 72 atoms held, in a cell of 1.49 nm² by 30 Å, with a dipole correction. Its k-mesh is 2×2 shifted for structures and 3×3 shifted for energies, which are extrapolated from a Gaussian smearing of 0.2 eV. Each energy had a search for lower electronic states. rev-vdW-DF2's also tested for a magnet, and the other methods have spin only where it found one. In a bond or a structure the slab's atoms are marked (s) and the layer's (l), and z is from the slab's highest atom under the layer alone. Atoms count as bonded within 1.22 times the sum of their covalent radii plus 0.1 Å, and hollows of different stacking aren't told apart. Wavenumbers are with the slab held still, so by the reduced mass the stretch of a bond to one of its atoms is too low, by up to about half where that atom is much the lighter. The layer is held still too, so the stretch of a heavy atom's bond to one of its light atoms can be several times too low. The layer's copies are spectators, and whatever the equation names is added to them. Every structure has that same count, which stay whole on the slab but are arranged anew, and its energy is taken against the layer alone, as its own search arranged it, which needn't be the lowest way. What is added can squeeze the spectators into the rest of a small cell, which can cost more than on a wide face at this coverage. Only a metal atom that is added, bare or in a complex, may bond to spectators, and not if one of its ligands is their like. Any other bond to one counts as another species, and so as another step. Whether such a layer would form, or last at a process's temperature, isn't tested here. Each reactant and product is at its lowest found, in a cell of its own with the whole layer. But SiHCl3* was sought by landing the free molecule, so a lower form may lie behind a barrier. A path may pass through such a form, and the values still count from the given one.", "the_layer_alone_in_rev-vdW-DF2": {"copies_by_their_bonds": {"N to 1 Co; N to 1 Si": 3, "N to 1 Co and 1 Si; N to 1 Si": 1}}, "search": "The learned potential PET-MAD began 18 scans and 40 guesses with the bonds half made, tried tops in 112 further arrangements of the spectators, and refined the lowest. DFT tried 2 of its lowest paths, and a lower one may exist. Moves between sites, of the spectators too, are taken to be faster than the step.", "known_errors": ["Against 15 barriers of small molecules on Ru, Rh, Ir and NiAl, derived from measurements (three are those of functionals that match molecular beams, one of them RPBE), the mean absolute error was 0.41 eV (46% of the mean size) in rev-vdW-DF2, 0.50 (55%) in r²SCAN+rVV10, 0.35 (39%) in optB88-vdW and 0.16 (18%) in RPBE. On average rev-vdW-DF2 put the 7 from the gas 0.56 eV (77%) too low, the 5 splittings on the surface 0.29 eV (31%) too low and the 3 recombinations 0.28 eV (22%) too high. In rev-vdW-DF2, 29 differences between them of over 0.2 eV (0.87 on average) were 58% off, and 86% had the right sign. So rev-vdW-DF2 missed our pass mark (0.2 eV and 25%, with differences under 50% off and 85% right in sign). RPBE met it. Trends between faces are barely tested. No measured case had a halogen, a precursor or a large ligand, or was on Mo or a silicide.", "That check is of clean faces. Among spectators only two values were checked, water's binding among O on Ru and CO's barrier to burning among O on Rh (with 0.44 of a layer, against the measured 0.5), and the mean absolute error was 0.18 eV (20% of the mean size) in rev-vdW-DF2, 0.33 (37%) in r²SCAN+rVV10, 0.18 (21%) in optB88-vdW and 0.27 (30%) in RPBE. These are too few for a pass.", "A lower arrangement may exist. A fragment that is no step's reactant has seldom had such a start.", "Of 161 random states and tops on covered faces, a search twice as long from another seed found one lower by over 0.1 eV for 29 (18%), by 1.12 eV at most, and only a higher one for 25. It found one for 1 of the 2 that had none.", "In 14 random cases with no spin in the narrower cells, VASP's r²SCAN+rVV10 gave the saddles' heights over their two ends within 0.008 eV of this program's on average (1.0% of their mean size), and 0.04 eV at worst."], "outcome": "The top is a saddle that was converged on DFT's forces, with a negative curvature along its mode. DFT relaxations from its two sides gave the structures before and after it. Those could stop at 0.05 eV/Å, so either may be a shelf and no true minimum.", "top_above_the_reactants_eV": {"covered": {"rev-vdW-DF2": 0.8, "r²SCAN+rVV10": 1.03, "optB88-vdW": 0.8, "RPBE": 1.19, "range": "0.39 eV, 41% of their mean size (0.23 eV without RPBE)"}, "clean": {"rev-vdW-DF2": 1.02, "r²SCAN+rVV10": 1.0, "optB88-vdW": 1.11, "RPBE": 1.32}}, "top_above_the_free_molecule_eV": {"covered": {"rev-vdW-DF2": 0.38, "r²SCAN+rVV10": 0.59, "optB88-vdW": 0.21, "RPBE": 1.62, "range": "1.41 eV, 201% of their mean size (0.38 eV without RPBE)", "signs": "agree"}, "clean": {"rev-vdW-DF2": 0.63, "r²SCAN+rVV10": 0.59, "optB88-vdW": 0.61, "RPBE": 1.54}}, "top_above_the_products_eV": {"covered": {"rev-vdW-DF2": 2.14, "r²SCAN+rVV10": 2.22, "optB88-vdW": 2.27, "RPBE": 1.53, "range": "0.74 eV, 36% of their mean size (0.13 eV without RPBE)"}, "clean": {"rev-vdW-DF2": 1.79, "r²SCAN+rVV10": 1.96, "optB88-vdW": 1.72, "RPBE": 1.68}}, "reaction_energy_eV": {"covered": {"rev-vdW-DF2": -1.34, "r²SCAN+rVV10": -1.19, "optB88-vdW": -1.46, "RPBE": -0.34, "range": "1.12 eV, 103% of their mean size (0.27 eV without RPBE)", "signs": "agree"}, "clean": {"rev-vdW-DF2": -0.77, "r²SCAN+rVV10": -0.96, "optB88-vdW": -0.62, "RPBE": -0.36}}, "rates": {"about": "By transition-state theory, at kT/h over the highest in free energy of the top and the two sides, with no tunnelling, diffusion or count of equivalent paths. Where two fragments meet, a constant is per site, and is to be multiplied by both coverages. The adsorbate's atoms vibrate harmonically on a rigid slab, with imaginary modes and those under 50 cm⁻¹ raised to that, which understates the entropy of what is loosely bound. They leave out the layer's own vibrations and the entropy of its arrangements.", "°C": [200, 300, 400], "forward": {"rev-vdW-DF2_zero_point_change_to_the_top_eV": -0.08, "rev-vdW-DF2_prefactor_over_the_top_at_300_°C_per_s": "1.6e+13", "log10_rate_constant_per_s": {"rev-vdW-DF2": [5.4, 6.9, 7.9], "r²SCAN+rVV10": [3.0, 4.9, 6.2], "optB88-vdW": [5.4, 6.8, 7.9], "RPBE": [1.3, 3.5, 5.0], "range": [4.1, 3.4, 2.9], "range_without_RPBE": [2.4, 2.0, 1.7]}}, "backward": {"rev-vdW-DF2_zero_point_change_to_the_top_eV": -0.05, "rev-vdW-DF2_prefactor_over_the_top_at_300_°C_per_s": "9.5e+13", "log10_rate_constant_per_s": {"rev-vdW-DF2": [-8.3, -4.4, -1.6], "r²SCAN+rVV10": [-9.2, -5.1, -2.2], "optB88-vdW": [-9.7, -5.5, -2.6], "RPBE": [-1.8, 1.0, 3.0], "range": [7.9, 6.5, 5.6], "range_without_RPBE": [1.4, 1.1, 1.0]}}, "from_the_gas": {"about": "Of an ideal gas that is trapped at every collision, and then either leaves or takes this step, on 15 sites a nm². It assumes a free way to where the path begins, which may be a ready hole in the layer, so the real chance may be orders of magnitude lower.", "collisions_per_site_and_s_at_10_Pa": [6900.0, 6300.0, 5800.0], "log10_chance_per_collision_if_the_way_in_is_free": {"rev-vdW-DF2": [-6.9, -6.0, -5.4], "r²SCAN+rVV10": [-9.0, -7.8, -6.9], "optB88-vdW": [-5.0, -4.5, -4.1], "RPBE": [-20.0, -16.9, -14.6], "range": [15.0, 12.4, 10.5], "range_without_RPBE": [4.0, 3.3, 2.8]}}}, "in_rev-vdW-DF2": {"apart": {"SiHCl3*": "it lies clear of the slab", "Cl*": "Cl to 1 Si", "SiHCl2*": "Si to 1 Si"}, "along_the_path": {"before": {"eV_against_the_top_on_the_structures_mesh": -0.65, "parting_Si2–Cl4_Å": 2.04, "bonded": "it lies clear of the slab"}, "top": {"eV_against_the_top_on_the_structures_mesh": 0.0, "parting_Si2–Cl4_Å": 2.54, "bonded": "Cl to 1 Si"}, "after": {"eV_against_the_top_on_the_structures_mesh": -0.44, "parting_Si2–Cl4_Å": 3.93, "bonded": "Cl to 1 Si"}}, "at_the_top": {"bonds_to_the_slab_Å": {"Cl4–Si(s)": [2.54]}, "own_bonds_Å": {"Cl1–Si2": 2.13, "Si2–H3": 1.52, "Si2–Cl4": 2.54, "Si2–Cl5": 2.15}, "bader_charge_e": -0.75, "bader_charges_e": {"Cl1": -0.75, "Si2": 1.94, "H3": -0.62, "Cl4": -0.57, "Cl5": -0.74}, "work_function_eV": {"the_layer_alone": 2.35, "with_it": 3.58}, "wavenumbers_cm-1": "171i 26 31 43 54 64 96 124 135 165 408 443 636 680 1980", "to_the_nearest_spectators_Å": ["Cl4–H(l) 2.64", "Cl4–H(l) 2.77", "Cl4–H(l) 2.89"], "structure_Å": "Cl1 0.00 0.00 5.31; Si2 0.77 1.96 4.96; H3 -0.09 2.79 5.89; Cl4 0.38 2.39 2.49; Cl5 2.67 1.91 5.98; Si(s) 0.06 2.36 -0.03; H(l) 1.54 0.06 2.07; H(l) -1.19 0.13 2.72; H(l) 3.21 2.50 3.05"}}, "notes": ["Some of the clean face's values are from a cell of another width.", "In RPBE the reactant lies above the free molecule at this structure, so barriers and rates from that state mean little there."], "doubts": ["Some of these results are doubtful; see the notes after them."], "notes_on_the_results": {"doubts": ["Past the top one product has yet to bond to the surface. DFT didn't follow the rest of the way, so the barrier may be too low."]}, "run_times": ["a search for a fragment's layers with the learned potential PET-MAD (249 atoms): 7,604 s on 16 vCPUs (AMD EPYC).", "anneals by molecular dynamics, and relaxations with a learned potential, and not DFT (204 atoms): 134 s on one shared H100.", "relaxations with a learned potential, and not DFT (204 atoms): 2 s on one shared H100.", "rev-vdW-DF2 relaxation of a slab in our DFT code, 4 runs (204 atoms): 276 to 642 s each on 16 vCPUs (AMD EPYC).", "rev-vdW-DF2 single point on a slab in our DFT code, with a search for lower electronic states, 2 runs (204 to 209 atoms): 426 to 492 s each on 32 vCPUs (AMD EPYC, Intel Xeon).", "a search for a fragment's poses with the learned potential PET-MAD (149 atoms): 707 s on 16 vCPUs (AMD EPYC).", "a search for a step's saddles with the learned potential PET-MAD, 2 runs (149 to 209 atoms): 1,639 to 6,125 s each on 16 vCPUs (AMD EPYC, Intel Xeon).", "a search for a fragment's poses among spectators with the learned potential PET-MAD (209 atoms): 1,021 s on 16 vCPUs (AMD EPYC).", "rev-vdW-DF2 search for a saddle and its ends in our DFT code, with the learned potential PET-MAD choosing the steps (209 atoms): 5,574 s on 16 vCPUs (Intel Xeon).", "r²SCAN+rVV10 single point on a slab in our DFT code, with a search for lower electronic states, 2 runs (204 to 209 atoms): 221 to 687 s each on 32 vCPUs (AMD EPYC, Intel Xeon).", "optB88-vdW single point on a slab in our DFT code, with a search for lower electronic states, 2 runs (204 to 209 atoms): 76 to 89 s each on 32 vCPUs (AMD EPYC).", "RPBE single point on a slab in our DFT code, with a search for lower electronic states, 2 runs (204 to 209 atoms): 80 to 142 s each on 32 vCPUs (Intel Xeon).", "rev-vdW-DF2 single point on a slab in our DFT code, with a search for lower electronic states (204 atoms): 116 s on 16 vCPUs (Intel Xeon).", "rev-vdW-DF2 force constants of an adsorbate by finite differences in our DFT code (209 atoms): 1,274 s on 16 vCPUs (Intel Xeon)."]}